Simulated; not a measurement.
{"formula": "SrAg2GaGe", "space_group": "Imm2", "property": "optical response and colour of a metal", "method": {"name": "r²SCAN", "program": "dft", "known_error": "In our tests on 21 metals, its reflectance near 633 nm missed the measured one by 4 percentage points in the median, but by 19 to 28 in copper, TiN and AuAl₂, and in an earlier test by 38 in VN."}, "notes": ["The spectrum is that of independent particles, without local fields or spin–orbit coupling. The free electrons' damping isn't calculated, but taken as 0.1 eV. The transitions between bands are smeared by 0.1 eV, and their lifetimes, which would smooth peaks and dips, are left out.", "A reflectance is a flat surface's at normal incidence, and the colour is that of its mirror reflection in daylight. They and ε are means over polarisations. The film is free-standing and has that mean ε, and the sunlight is AM1.5G. The sphere is far smaller than the wavelength, and a value for a range is a mean over photon energy. The dip is the lowest clear local minimum from 390 to 750 nm, and its place is only rough.", "r²SCAN puts the filled d bands of Ag too high, so any transitions from them begin too low, in a true metal by some tenths of an eV.", "The lowest plasmon is taken as the first energy at which ε₁ rises through zero with an ε₂ under 2, or under 5 if that zero is sharp. The strongest peak of energy loss can lie far higher. Over 8 eV ε₁ often grazes zero, so the plasmon can be many eV wide, and another zero could have counted. Its energy hasn't been tested against measurement."], "structure": {"cell": {"a": 4.254, "b": 4.525, "c": 11.326}, "sites": [["Sr", "2a", 0, 0, 0], ["Ag", "2a", 0, 0, 0.3864], ["Ag", "2b", 0, 0.5, 0.7305], ["Ga", "2b", 0, 0.5, 0.2527], ["Ge", "2a", 0, 0, 0.6158]], "relaxed_in": "r²SCAN", "starting_structure": "a calculated one from the Alexandria database"}, "values": {"unscreened_plasma_energy_of_free_electrons_eV": 4.66, "least_unscreened_plasma_energy_over_polarisations_eV": 3.93, "polarisation_of_plasmon_and_onset": "along c", "lowest_plasmon_eV": 11.35, "interband_onset_eV": null, "reflectance_percent": {"450 nm": 57, "550 nm": 51, "633 nm": 50, "650 nm": 49}, "permittivity_at_633_nm": {"ε1": 7.0, "ε2": 21}, "dip_in_reflectance": {"wavelength_nm": 660, "reflectance_percent": 49}, "interband_ε2": {"0.5 eV": 16, "0.75 eV": 20, "1 eV": 17, "1.25 eV": 13, "1.5 eV": 17, "2 eV": 21, "3 eV": 13, "5 eV": 5.3}, "colour_CIELAB": {"L*": 77, "a*": 0, "b*": -5, "C*": 5}, "sunlight_absorbed_by_an_opaque_piece_percent": 45, "daylight_through_a_10_nm_film_percent": 21, "width_of_hyperbolic_range_eV": 0.0, "absorption_of_a_small_sphere_in_water_um2_per_um3": {"400 to 700 nm": 14, "700 to 1350 nm": 6.6}, "mean_interband_ε2_from_800_to_2500_nm": 16}, "ground_state": {"method": "r²SCAN", "program": "dft", "energy_above_hull_meV_per_atom": 49, "magnetic_order": "none"}, "notes_on_the_results": {"notes": ["The free electrons' plasma energy is 4.66 eV (3.9 along a, 4.5 along b and 5.4 along c). The plasmon is given for light polarised along c, where the crystal conducts best. That polarisation's ε₁ first rises through zero at 2.12 eV, but with an ε₂ of 12 that is too damped to count as a plasmon. The lowest zero that is sharp, or has little loss, is the plasmon at 11.35 eV.", "Up to 8 eV, the mean ε₂ of the transitions between bands has local peaks of 20 at 0.8 eV and 21 at 2.1 eV. For light polarised along c, the ε₂ of the transitions between bands is already over 1 at 0.3 eV, the lowest energy that is looked at, so no onset is given. A clear window, in which it stays under 1 just above the plasmon, is looked for only where the plasmon lies under 5 eV.", "At 633 nm, by axis, ε is 16 + 36i along a, 6.0 + 15i along b and −0.99 + 12i along c. Depending on the polarisation, it reflects 59% along a, 43% along b and 47% along c, a contrast of 15 points by the unrounded values.", "The absorption of a small sphere of it in water has no strong, clear peak between 0.5 and 5 eV, but rises to 99 μm² per μm³ by 5 eV. The sphere's plasmon needs ε₁ near −3.5 and a small ε₂.", "From 0.78 eV to 2.12 eV, ε₁ is negative for one polarisation and positive for another, and that is the widest of several such stretches. But to count as hyperbolic it has to be larger in size than ε₂ in both, and no such range is 0.05 eV wide. Within that stretch it comes nearest at 1.16 eV, where ε is 14 + 13i along a, −5.4 + 14i along b and −15 + 18i along c."]}, "run_times": {"this_property": ["r²SCAN single point with independent-particle optics (5 atoms, 576 k-points, 76 bands, k·p interpolation between the k-points): 2.1 min on 4 vCPUs (Intel Xeon)."]}}